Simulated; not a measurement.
{"formula": "BaZnB2O5", "space_group": "C2", "property": "large polarons", "method": {"name": "r²SCAN, by Fröhlich's model and Feynman's solution of it, from the band masses, the Born charges and the vibrations at Γ", "program": "dft", "known_error": "In our tests on six simple semiconductors and halides, the electrons' coupling lay within 20% of the value that follows from measurements in five (listed by Devreese, arXiv:cond-mat/0004497) and was half of it in CuCl (whose measured phonon we took from memory), and holes, edges of d or f bands and compounds of Pb, Bi or Po weren't tested."}, "notes": ["Masses are in electron masses, at the polar phonons' energy from each band edge, and α is the Fröhlich coupling. The model leaves out short-range forces, which can trap a carrier whatever its α.", "Here k is in the reciprocal vectors of the cell that is given.", "The remaining notes are on the crystal's structure and ground state.", "The gap in r²SCAN is typically 20 to 30% too narrow, by our tests."], "caution": "Some of these results are doubtful; see the notes after them.", "structure": {"cell": {"a": 6.281, "b": 9.171, "c": 4.164, "beta": 99}, "sites": [["Ba", "2a", 0, 0, 0], ["Zn", "2b", 0, 0.4027, 0.5], ["B", "4c", 0.1725, 0.6915, 0.3748], ["O", "2b", 0, 0.7593, 0.5], ["O", "4c", 0.1999, 0.2776, 0.7821], ["O", "4c", 0.2122, 0.5465, 0.4103]], "relaxed_in": "r²SCAN", "starting_structure": "a calculated one, made by putting other elements into a structure from the Materials Project or the Crystallography Open Database and relaxing it with the learned potential PET-OMat"}, "values": {"electron_frohlich_coupling": 2.79, "electron_polaron_binding_meV": 142, "electron_polaron_mass_m_e": 0.92, "hole_frohlich_coupling": null, "hole_polaron_binding_meV": null, "hole_polaron_mass_m_e": null, "mean_longitudinal_polar_phonon_meV": 49}, "ground_state": {"method": "r²SCAN", "program": "dft", "energy_above_hull_meV_per_atom": 9, "magnetic_order": "none"}, "notes_on_the_results": {"notes": ["ε∞ is 2.88 and ε₀ is 7.57, and 1/ε∞ − 1/ε₀, as a mean over directions, is 0.216. The longitudinal polar modes that screen most lie between 21 and 173 meV. One mean stands for them only roughly.", "Electrons, at Γ: the conductivity mass is 0.52, and α uses ⟨√m⟩² = 0.52. Summed over the polar modes, α is 2.79, and with a mean phonon of 49 meV the length √(ħ/2mω) is 12.2 Å. The polaron is bound by 142 meV, and its mass is 0.92.", "Holes, at a point near k = (0.71, 0, −0.29): the conductivity mass is 3.2, and α uses ⟨√m⟩² = 3.7. Summed over the polar modes, α is 7.55, and with a mean phonon of 48 meV the length √(ħ/2mω) is 4.7 Å. The polaron is bound by 428 meV, and its mass is 170. With the band's anisotropy, the coupling is taken to add to the polaron's mass as α = 8.75 would in a round band. By direction and band, the masses run from about 2.2 to 14 or more, so one mass stands for them only roughly. The polaron's binding and mass are unsure, since so strongly coupled a carrier may well trap itself and hop, which a large polaron's model doesn't describe. None of these numbers for the holes counts as a value, since in r²SCAN another valley at the zone-boundary point k = (0, 1, 0), or a flat stretch of the band, lies within 0.05 eV of their edge, and the model leaves that out."]}, "run_times": {"this_property": ["r²SCAN DFPT Γ-point phonons, permittivity and Born charges with their ground state (9 atoms, 80 k-points, further k-points of its own for the field's response): 14 s on 16 vCPUs (AMD EPYC).", "r²SCAN single point with band energies, 6 runs (9 atoms, 80 k-points): from 6 s (bands at 5 k-points) to 17 s (bands at 197 k-points) on 4 vCPUs (AMD EPYC), summing to 61 s.", "Together these used 7.8 vCPU-minutes."]}}